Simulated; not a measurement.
{"material": "amorphous Sn₄₆Hf₃₀Zn₁₄In₁₀ oxide", "family": "amorphous oxide semiconductors", "design": {"base": "Sn", "second": "Hf", "second_percent": 30, "third": "In", "third_percent": 10, "fourth": "Zn", "fourth_percent": 14}, "nominal_atomic_percent": {"Hf": 10.68, "In": 3.56, "O": 64.41, "Sn": 16.37, "Zn": 4.98}, "method": "The learned potential PET-MAD-S 1.6 cooled 6 melts of about 100 atoms (starting temperature 4100 to 4500 K) at 91 to 99 K/ps, with its pressure corrected to DFT's, to 45% of their starting temperature, and then to 300 K in a few ps. r²SCAN+rVV10 then relaxed each glass's atoms and volume at 0 K. Springs kept the hot anions from pairing. So fast a quench leaves more disorder than a real glass has, and the composition may really crystallise or unmix. VASP then calculated the cells in r²SCAN+rVV10 at one k-point, without spin. A cell counts as relaxed if no force is over 0.15 eV/Å. A learned potential proposes how the ions follow a strain or a field, and directions in which it slides are pinned. That can leave one cell's modulus a fifth too high. The moduli are Voigt's averages, an upper bound. Neighbours are counted within 1.32 times the cation's usual distance to its three nearest anions, and their means are over the cations. The mean bond length averages each kind of bond's median. The formation energy is from the elements' crystals and molecules, whose runs had their own cutoff and k-meshes, with no correction. The electrons' responses are plain r²SCAN's. ε∞ is from our DFT code, by perturbation theory on a 3×3×3 mesh, with the cells as VASP had relaxed them. The ions' part of κ is VASP's, with Born charges from a finite field at one k-point. The spectrum is VASP's, of independent electrons on a 3×3×3 mesh, with the empty bands raised by HSE06's shift. Tauc's line is fitted where α is 30,000 to 200,000 per cm, and no gap is given where it ends well below the cells' lowest transitions. The index is at 633 nm, from our DFT code's ε∞, with that spectrum's dispersion.", "check_against_measurements": {"summary": "Against measurements on dense films and bulk glasses of oxides and oxynitrides, this method's mean error, and its root-mean-square error in a change, were: density 1% low and 5% (45 cases); Young's modulus 18% low and 21% (29 cases); index 1% high and 3% (34 cases); dielectric constant κ 3% low and 37% (76 cases); Tauc gap 13% low and 23% (31 cases, and 1 with no value). Over amorphous materials of all sorts, they were 1% high and 2% for 50 bond lengths, and 1% high and 13% for 53 coordination numbers. No formation energy or thermal conductivity was compared. Those cases had ε∞ from VASP's finite field at one k-point, so the index and κ with our DFT code's ε∞ haven't been compared with measurements.", "properties": {"density": {"bar": "met", "least_change_taken_as_resolved": "12%"}, "Young's modulus": {"bar": "missed, with an error in a change of 21% (23% among films), against a bar of 11% and 64% for predicting no change", "least_change_taken_as_resolved": "26%"}, "refractive index": {"bar": "missed, with an error in a change of 4.1% among films, against a bar of 3.5% and 19% for predicting no change", "least_change_taken_as_resolved": "7%"}, "dielectric constant κ": {"bar": "missed, with an error in a change of 37% (45% among films), against a bar of 15% and 90% for predicting no change", "least_change_taken_as_resolved": "57%"}, "mean bond length": {"bar": "missed, with an error in a change of 2.7% among films, against a bar of 2% and 22% for predicting no change", "least_change_taken_as_resolved": "4%"}, "mean coordination number": {"bar": "missed, with an error in a change of 13% (15% among films), against a bar of 10% and 69% for predicting no change", "least_change_taken_as_resolved": "17%"}}}, "density_g_per_cm3": {"mean": 7.391, "standard_error": 0.035, "cells": 6}, "youngs_modulus_gpa": {"mean": 122.793, "standard_error": 3.877, "cells": 6}, "refractive_index": {"mean": 2.097, "standard_error": 0.007, "cells": 4}, "static_dielectric_constant": {"mean": 15.988, "standard_error": 0.276, "cells": 4}, "mean_coordination": {"mean": 5.771, "standard_error": 0.029, "cells": 6}, "mean_bond_length_angstrom": {"mean": 2.079, "standard_error": 0.003, "cells": 6}, "formation_energy_ev_per_atom": {"mean": -2.347, "standard_error": 0.012, "cells": 6}, "reuss_lower_bound_on_youngs_modulus_gpa": 99.865, "neighbours": {"Hf": {"O": {"number": 6.344, "median_distance_angstrom": 2.109}}, "In": {"O": {"number": 5.591, "median_distance_angstrom": 2.162}}, "O": {"Hf": {"number": 1.049, "median_distance_angstrom": 2.109}, "In": {"number": 0.318, "median_distance_angstrom": 2.162}, "Sn": {"number": 1.47, "median_distance_angstrom": 2.06}, "Zn": {"number": 0.354, "median_distance_angstrom": 1.996}}, "Sn": {"O": {"number": 5.806, "median_distance_angstrom": 2.06}}, "Zn": {"O": {"number": 4.567, "median_distance_angstrom": 1.996}}}, "notes_on_the_results": {"remarks": ["HSE06's highest filled and lowest empty levels at Γ, which may be a defect's, lie 3.13, 3.15, 3.26, 2.97 eV apart in the cells. It puts the six levels on each side of the gap 1.14 eV further apart, on average, than r²SCAN does.", "No Tauc gap is given, since the fitted line ends below the cells' lowest transitions.", "The cells' own indices are 2.090, 2.091, 2.090, 2.117, and those cells' mean density is 7.385 g/cm³."]}, "run_times": ["r²SCAN response to a field in our DFT code, 4 runs (99 to 101 atoms): 35 to 42 s each on one H100."]}